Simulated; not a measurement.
{"series": "A metal's adatom takes a ligand from the terrace and desorbs (the metal and its face: Al on NiAl(110); the element that it takes: Br; the atoms of that element that it already has: 1; its other ligands, which are O atoms: 0)", "what_changes": "the atoms of that element on the cell's terrace", "about": "These values are gathered from the members' own records, and the series may have further members that aren't given here. A pair of members is compared in the methods that have both. The methods disagree on it if two put it in opposite orders, each by more than any stated margin, and it's otherwise too close to tell if one is within that margin. Signs are counted likewise. A percentage is null where the mean size is within the margin. Agreement between methods doesn't show that they're right.", "quantities": [{"quantity": "the barrier to the ligand's uptake, from the lowest earlier minimum, in eV", "methods_and_checks": ["Plane-wave PAW DFT on slabs in the DFT code, with no zero-point terms. A learned potential proposed the structures, r²SCAN+rVV10 converged them, and any other method is a single point on those. This sort of step hasn't been checked against measurements. In a related check of 14 measured bonds of H, O, Cl and I atoms to metals, r²SCAN+rVV10 overbound by a mean 12% (28% in the four with a halogen), where RPBE erred by 5%. RPBE has no dispersion term, so can put a state that dispersion binds, as it does a large adsorbed molecule, far too high. The methods' agreement is therefore also counted without it. Each member's path starts from just one arrangement. So a difference of several tenths of an eV, or as much as a barrier itself, may only reflect the side from which the ligand comes, or a missed path."], "members": [{"member": "1", "note": "Its own record lists a doubt. The barrier counts from before a move of 2.8 Å to the path's start, whose own saddle wasn't located. ", "r²SCAN+rVV10": 0.18, "rev-vdW-DF2": 0.1, "RPBE": 0.06}, {"member": "4", "note": "Its own record lists a doubt.", "r²SCAN+rVV10": 0.03, "rev-vdW-DF2": 0.01, "RPBE": -0.02}], "agreement": {"margin": 0.03, "all methods but RPBE": {"on_each_member's_sign": {"agree": 1, "disagree": 0, "too_close_to_tell": 1}, "on_each_pair's_order": {"agree": 1, "disagree": 0}}, "all methods": {"on_each_member's_sign": {"agree": 1, "disagree": 0, "too_close_to_tell": 1}, "on_each_pair's_order": {"agree": 1, "disagree": 0}}, "rev-vdW-DF2 against r²SCAN+rVV10": {"on_each_member's_sign": {"agree": 1, "disagree": 0, "too_close_to_tell": 1}, "on_each_pair's_order": {"agree": 1, "disagree": 0}, "mean_difference": -0.05, "mean_absolute_difference_as_percent_of_the_mean_size": 47.6, "mean_absolute_difference_in_changes_between_members_as_percent_of_their_mean_size": 40.0}, "RPBE against r²SCAN+rVV10": {"on_each_member's_sign": {"agree": 1, "disagree": 0, "too_close_to_tell": 1}, "on_each_pair's_order": {"agree": 1, "disagree": 0}, "mean_difference": -0.085, "mean_absolute_difference_as_percent_of_the_mean_size": 81.0, "mean_absolute_difference_in_changes_between_members_as_percent_of_their_mean_size": 46.7}}}, {"quantity": "the reaction energy of the ligand's uptake, to the lowest adsorbed product found, in eV", "methods_and_checks": ["Plane-wave PAW DFT on slabs in the DFT code, with no zero-point terms. A learned potential proposed the structures, r²SCAN+rVV10 converged them, and any other method is a single point on those. This sort of step hasn't been checked against measurements. In a related check of 14 measured bonds of H, O, Cl and I atoms to metals, r²SCAN+rVV10 overbound by a mean 12% (28% in the four with a halogen), where RPBE erred by 5%. RPBE has no dispersion term, so can put a state that dispersion binds, as it does a large adsorbed molecule, far too high. The methods' agreement is therefore also counted without it."], "members": [{"member": "1", "note": "Its own record lists a doubt.", "r²SCAN+rVV10": -0.11, "rev-vdW-DF2": -0.22, "RPBE": -0.32}, {"member": "4", "note": "Its own record lists a doubt.", "r²SCAN+rVV10": -0.34, "rev-vdW-DF2": -0.32, "RPBE": -0.34}], "agreement": {"margin": 0.03, "all methods but RPBE": {"on_each_member's_sign": {"agree": 2, "disagree": 0}, "on_each_pair's_order": {"agree": 1, "disagree": 0}}, "all methods": {"on_each_member's_sign": {"agree": 2, "disagree": 0}, "on_each_pair's_order": {"agree": 0, "disagree": 0, "too_close_to_tell": 1}}, "rev-vdW-DF2 against r²SCAN+rVV10": {"on_each_member's_sign": {"agree": 2, "disagree": 0}, "on_each_pair's_order": {"agree": 1, "disagree": 0}, "mean_difference": -0.045, "mean_absolute_difference_as_percent_of_the_mean_size": 28.9, "mean_absolute_difference_in_changes_between_members_as_percent_of_their_mean_size": 56.5}, "RPBE against r²SCAN+rVV10": {"on_each_member's_sign": {"agree": 2, "disagree": 0}, "on_each_pair's_order": {"agree": 0, "disagree": 0, "too_close_to_tell": 1}, "mean_difference": -0.105, "mean_absolute_difference_as_percent_of_the_mean_size": 46.7, "mean_absolute_difference_in_changes_between_members_as_percent_of_their_mean_size": 91.3}}}, {"quantity": "the desorption energy of the lowest adsorbed product found, in eV", "methods_and_checks": ["Plane-wave PAW DFT on slabs in the DFT code, with no zero-point terms. A learned potential proposed the structures, r²SCAN+rVV10 converged them, and any other method is a single point on those. This sort of step hasn't been checked against measurements. In a related check of 14 measured bonds of H, O, Cl and I atoms to metals, r²SCAN+rVV10 overbound by a mean 12% (28% in the four with a halogen), where RPBE erred by 5%. RPBE has no dispersion term, so can put a state that dispersion binds, as it does a large adsorbed molecule, far too high. The methods' agreement is therefore also counted without it."], "members": [{"member": "1", "note": "Its own record lists a doubt.", "r²SCAN+rVV10": 3.22, "rev-vdW-DF2": 2.95, "RPBE": 2.22}, {"member": "4", "note": "Its own record lists a doubt.", "r²SCAN+rVV10": 3.5, "rev-vdW-DF2": 3.19, "RPBE": 2.26}], "agreement": {"margin": 0.03, "all methods but RPBE": {"on_each_member's_sign": {"agree": 2, "disagree": 0}, "on_each_pair's_order": {"agree": 1, "disagree": 0}}, "all methods": {"on_each_member's_sign": {"agree": 2, "disagree": 0}, "on_each_pair's_order": {"agree": 1, "disagree": 0}}, "rev-vdW-DF2 against r²SCAN+rVV10": {"on_each_member's_sign": {"agree": 2, "disagree": 0}, "on_each_pair's_order": {"agree": 1, "disagree": 0}, "mean_difference": -0.29, "mean_absolute_difference_as_percent_of_the_mean_size": 8.6, "mean_absolute_difference_in_changes_between_members_as_percent_of_their_mean_size": 14.3}, "RPBE against r²SCAN+rVV10": {"on_each_member's_sign": {"agree": 2, "disagree": 0}, "on_each_pair's_order": {"agree": 1, "disagree": 0}, "mean_difference": -1.12, "mean_absolute_difference_as_percent_of_the_mean_size": 33.3, "mean_absolute_difference_in_changes_between_members_as_percent_of_their_mean_size": 85.7}}}, {"quantity": "the reaction energy, to the product in the gas, in eV", "methods_and_checks": ["Plane-wave PAW DFT on slabs in the DFT code, with no zero-point terms. A learned potential proposed the structures, r²SCAN+rVV10 converged them, and any other method is a single point on those. This sort of step hasn't been checked against measurements. In a related check of 14 measured bonds of H, O, Cl and I atoms to metals, r²SCAN+rVV10 overbound by a mean 12% (28% in the four with a halogen), where RPBE erred by 5%. RPBE has no dispersion term, so can put a state that dispersion binds, as it does a large adsorbed molecule, far too high. The methods' agreement is therefore also counted without it."], "members": [{"member": "1", "note": "Its own record lists a doubt.", "r²SCAN+rVV10": 3.11, "rev-vdW-DF2": 2.74, "RPBE": 1.9}, {"member": "4", "note": "Its own record lists a doubt.", "r²SCAN+rVV10": 3.16, "rev-vdW-DF2": 2.87, "RPBE": 1.92}], "agreement": {"margin": 0.03, "all methods but RPBE": {"on_each_member's_sign": {"agree": 2, "disagree": 0}, "on_each_pair's_order": {"agree": 1, "disagree": 0}}, "all methods": {"on_each_member's_sign": {"agree": 2, "disagree": 0}, "on_each_pair's_order": {"agree": 0, "disagree": 0, "too_close_to_tell": 1}}, "rev-vdW-DF2 against r²SCAN+rVV10": {"on_each_member's_sign": {"agree": 2, "disagree": 0}, "on_each_pair's_order": {"agree": 1, "disagree": 0}, "mean_difference": -0.33, "mean_absolute_difference_as_percent_of_the_mean_size": 10.5, "mean_absolute_difference_in_changes_between_members_as_percent_of_their_mean_size": 160.0}, "RPBE against r²SCAN+rVV10": {"on_each_member's_sign": {"agree": 2, "disagree": 0}, "on_each_pair's_order": {"agree": 0, "disagree": 0, "too_close_to_tell": 1}, "mean_difference": -1.23, "mean_absolute_difference_as_percent_of_the_mean_size": 39.1, "mean_absolute_difference_in_changes_between_members_as_percent_of_their_mean_size": 60.0}}}]}